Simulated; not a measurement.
{"formula": "BaSrAuGa", "space_group": "Amm2", "property": "electric field gradients and quadrupole couplings", "method": {"name": "r²SCAN", "program": "dft", "known_error": "These runs use's own PAW data, which differ from the ground state's."}, "notes": ["The gradients are for atoms at rest. Vzz is the tensor's principal value of largest size. A coupling is the size of eQVzz/h, for the isotope's tabulated quadrupole moment Q (Stone, IAEA, INDC(NDS)-0833, 2021).", "Spin–orbit coupling is left out, which can move the gradients at and beside Au. In our tests it moved some heavy elements' by next to nothing, and Bi's in Bi₂Se₃ by over half."], "caution": "Some of these results are doubtful; see the notes after them.", "values": {"sites": {"Ba": {"Vzz_1e21_V_per_m2": 8.16, "asymmetry": 0.97, "isotope": "137Ba", "quadrupole_coupling_size_MHz": 46.5, "highest_NQR_line_MHz": 26.7}, "Sr": {"Vzz_1e21_V_per_m2": -3.55, "asymmetry": 0.43, "isotope": "87Sr", "quadrupole_coupling_size_MHz": 26.2, "highest_NQR_line_MHz": 4.3}, "Au": {"Vzz_1e21_V_per_m2": -29.5, "asymmetry": 0.67, "Vzz_axis": "along a", "isotope": "197Au", "quadrupole_coupling_size_MHz": 390, "highest_NQR_line_MHz": 209}, "Ga": {"Vzz_1e21_V_per_m2": -4.81, "asymmetry": 0.65, "isotope": "69Ga", "quadrupole_coupling_size_MHz": 19.9, "highest_NQR_line_MHz": 10.6}}}, "structure": {"cell": {"a": 4.671, "b": 4.936, "c": 11.295}, "sites": [["Ba", "2a", 0, 0, 0], ["Sr", "2b", 0.5, 0, 0.2905], ["Au", "2b", 0.5, 0, 0.5987], ["Ga", "2a", 0, 0, 0.7016]], "relaxed_in": "r²SCAN", "starting_structure": "a calculated one from the Alexandria database"}, "ground_state": {"method": "r²SCAN", "program": "dft", "energy_above_hull_meV_per_atom": 74, "magnetic_order": "none"}, "notes_on_the_results": {"notes": ["By Löwdin's projections in the DFT code, Au's d orbitals hold 9.63 electrons, and dxy + dx²−y² − (dxz + dyz)/2 − dz² is +0.07, with z along the axis of Vzz. These counts move charge from anions to cations, so they compare only between sites with like neighbours, and to about 0.03 electron. A positive imbalance makes Vzz more positive, but uneven p orbitals, which aren't counted, often outweigh it.", "The gradient at Au is less sure than the known error says. Those of linear gold(I) were 11 to 38% too small, and those of square-planar gold(III) up to 1.9 mm/s off, most of all where the measured one is near zero.", "At Ba, Sr and Ga, a coarser mesh of k-points may change the gradient by up to a quarter, or by 0.04 × 10²¹ V/m² where it is small.", "Where the asymmetry is near 1, Vzz's sign and axis say little."]}, "run_times": {"this_property": ["r²SCAN single point with electric field gradients (4 atoms, 7,800 k-points): 4.3 min on 4 vCPUs (Intel Xeon).", "r²SCAN single point with electric field gradients on a coarser k-mesh as a check (4 atoms, 3,240 k-points): 65 s on 4 vCPUs (Intel Xeon).", "r²SCAN single point (4 atoms, 1,512 k-points): 59 s on 4 vCPUs (AMD EPYC).", "Together these used 26 vCPU-minutes."]}}